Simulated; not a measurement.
{"formula": "Ba2Rh5Sb4", "space_group": "Fmmm", "property": "electric field gradients and quadrupole couplings", "method": {"name": "r²SCAN", "program": "dft", "known_error": "In our tests on 74 crystals, 83 quadrupole couplings of various elements lay typically 10% from the measured ones, and within 25% four times in five, though small ones can be far off."}, "notes": ["The gradients are for atoms at rest. Vzz is the tensor's principal value of largest size. A coupling is the size of eQVzz/h, for the isotope's tabulated quadrupole moment Q (Stone, IAEA, INDC(NDS)-0833, 2021). A site's number counts its element's sites in the structure's order.", "Spin–orbit coupling is left out, which can move the gradients at and beside Sb. In our tests it moved some heavy elements' by next to nothing, and Bi's in Bi₂Se₃ by over half."], "caution": "Some of these results are doubtful; see the notes after them.", "structure": {"cell": {"a": 6.01, "b": 11.033, "c": 15.411}, "sites": [["Ba", "8i", 0, 0, 0.3668], ["Rh", "4a", 0, 0, 0], ["Rh", "8e", 0.25, 0.25, 0], ["Rh", "8f", 0.25, 0.25, 0.25], ["Sb", "16m", 0, 0.1637, 0.1259]], "relaxed_in": "r²SCAN", "starting_structure": "a calculated one from the Alexandria database"}, "values": {"sites": {"Ba": {"Vzz_1e21_V_per_m2": 8.11, "asymmetry": 0.69, "isotope": "137Ba", "quadrupole_coupling_size_MHz": 46.3, "highest_NQR_line_MHz": 24.9}, "Rh1": {"Vzz_1e21_V_per_m2": -4.29, "asymmetry": 0.12}, "Rh2": {"Vzz_1e21_V_per_m2": 4.75, "asymmetry": 0.83}, "Rh3": {"Vzz_1e21_V_per_m2": 1.33, "asymmetry": 0.68}, "Sb": {"Vzz_1e21_V_per_m2": -15.2, "asymmetry": 0.47, "Vzz_axis": "along c", "isotope": "121Sb", "quadrupole_coupling_size_MHz": 200, "highest_NQR_line_MHz": 57.6}}}, "ground_state": {"method": "r²SCAN", "program": "dft", "energy_above_hull_meV_per_atom": 92, "magnetic_order": "none"}, "notes_on_the_results": {"notes": ["By Löwdin's projections, Sb's p orbital along the axis of Vzz holds 1.19 electrons, and the two across it 1.08 each on average. These counts move charge from anions to cations, so they compare only between sites with like neighbours, and to about 0.03 electron. In our tests an imbalance of under 0.2 electron followed the gradient poorly.", "At Ba, Rh1, Rh2 and Rh3, a coarser mesh of k-points may change the gradient by up to a quarter, or by 0.04 × 10²¹ V/m² where it is small.", "Where the asymmetry is near 1, Vzz's sign and axis say little."]}, "run_times": {"this_property": ["r²SCAN single point with electric field gradients, 2 runs (11 atoms): 14 s (8×8×8 k-mesh) and 29 s (864 k-points) on 16 vCPUs (Intel Xeon).", "r²SCAN single point (11 atoms, 8×8×8 k-mesh): 23 s on 16 vCPUs (AMD EPYC).", "Together these used 18 vCPU-minutes."]}}